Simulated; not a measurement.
{"formula": "Zn3(BO3)(PO4)", "space_group": "Cm", "property": "Seebeck coefficient against doping and temperature", "of": {"carriers": "electrons"}, "method": {"name": "Boltzmann equation at a constant relaxation time, on HSE06's bands with spin–orbit coupling, as our own script fitted them to its levels and r²SCAN's", "program": "The DFT code and BoltzTraP2 26.3.1"}, "notes": ["BoltzTraP2 interpolated the bands from 247 k-points that symmetry leaves distinct, and misses further points near the edges by about 1 meV.", "Each mass is that of one parabolic band with as many electrons and the same conductivity or Seebeck coefficient.", "The values without an axis are for grains of all orientations side by side. In so low a symmetry the axes are the conductivity's principal ones, which are found anew at each doping and temperature.", "While one sign of carrier conducts, the coefficient depends on how the relaxation time changes with energy, and not on its length. The second set of values has scattering in proportion to the density of states, which in doped crystals missed measurements by more, nearly always falling short, and sometimes had the wrong sign.", "The highest power factor is sought among the dopings of 10¹⁷ to 10²¹ per cm³ that give the coefficient the carriers' own sign, and leave the Fermi level within 0.5 eV of the gap.", "Doping only moves the Fermi level in the static crystal's bands, which is crude at 10²¹ per cm³. Phonon drag and polarons are left out, and whether the crystal can be so doped or so heated isn't calculated.", "The remaining notes are on the crystal's structure and ground state.", "The gap in r²SCAN is typically 20 to 30% too narrow, by our tests."], "caution": "Some of these results are doubtful; see the notes after them.", "values": {"net_doping_per_cm3": [1e+18, 1e+19, 1e+20, 1e+21], "seebeck_coefficient_microvolt_per_K": {"300 K": [-390, -201, -62, null], "600 K": [-480, -285, -114, null], "900 K": [-533, -337, -155, null]}, "seebeck_coefficient_with_scattering_by_density_of_states_microvolt_per_K": {"300 K": [-341, -159, -40, null], "600 K": [-432, -239, -80, null], "900 K": [-484, -289, -114, null]}, "seebeck_coefficient_by_axis_microvolt_per_K": {"best conducting": {"300 K": [-390, -200, -62, null], "600 K": [-480, -285, -114, null], "900 K": [-533, -336, -154, null]}, "second": {"300 K": [-390, -200, -62, null], "600 K": [-480, -285, -114, null], "900 K": [-533, -336, -154, null]}, "third": {"300 K": [-390, -201, -62, null], "600 K": [-481, -286, -115, null], "900 K": [-534, -337, -155, null]}}, "conductivity_over_relaxation_time_1e18_per_ohm_m_s": {"300 K": [0.062, 0.62, 6.0, null], "600 K": [0.061, 0.61, 5.9, null], "900 K": [0.059, 0.59, 5.8, null]}, "conductivity_over_relaxation_time_by_axis_1e18_per_ohm_m_s": {"best conducting": {"300 K": [0.064, 0.63, 6.1, null], "600 K": [0.062, 0.62, 6.0, null], "900 K": [0.061, 0.61, 5.9, null]}, "second": {"300 K": [0.063, 0.62, 6.0, null], "600 K": [0.061, 0.61, 5.9, null], "900 K": [0.06, 0.6, 5.8, null]}, "third": {"300 K": [0.06, 0.6, 5.8, null], "600 K": [0.059, 0.59, 5.7, null], "900 K": [0.058, 0.57, 5.6, null]}}, "fermi_level_above_the_conduction_band_bottom_eV": {"300 K": [-0.05, 0.02, 0.17, null], "600 K": [-0.16, -0.03, 0.15, null], "900 K": [-0.29, -0.1, 0.13, null]}, "conductivity_mass_in_electron_masses": {"300 K": [0.45, 0.46, 0.47, null], "600 K": [0.46, 0.47, 0.48, null], "900 K": [0.47, 0.48, 0.49, null]}, "seebeck_mass_in_electron_masses": {"300 K": [0.45, 0.45, 0.46, null], "600 K": [0.45, 0.45, 0.46, null], "900 K": [0.45, 0.45, 0.46, null]}, "highest_power_factor_over_relaxation_time_1e10_W_per_m_K2_s": {"300 K": 2.8, "600 K": 7.8, "900 K": 14}, "doping_at_that_power_factor_per_cm3": {"300 K": 3e+19, "600 K": 8e+19, "900 K": 1e+20}, "seebeck_coefficient_at_that_power_factor_microvolt_per_K": {"300 K": -130, "600 K": -131, "900 K": -134}, "gap_of_these_bands_eV": 5.31}, "structure": {"cell": {"a": 9.727, "b": 12.738, "c": 4.891, "beta": 119.86}, "sites": [["Zn", "4b", 0, 0.1089, 0], ["Zn", "4b", 0.02, 0.363, 0.9976], ["Zn", "4b", 0.1911, 0.2493, 0.6926], ["B", "4b", 0.3603, 0.287, 0.3623], ["P", "2a", 0.1953, 0, 0.6937], ["P", "2a", 0.6498, 0, 0.6013], ["O", "2a", 0.0482, 0, 0.3604], ["O", "2a", 0.1471, 0, 0.95], ["O", "2a", 0.5678, 0, 0.2373], ["O", "2a", 0.8303, 0, 0.7387], ["O", "4b", 0.0996, 0.4003, 0.7034], ["O", "4b", 0.2087, 0.2825, 0.3156], ["O", "4b", 0.2918, 0.1005, 0.7286], ["O", "4b", 0.3864, 0.2798, 0.1091], ["O", "4b", 0.4886, 0.294, 0.6638]], "relaxed_in": "r²SCAN", "starting_structure": "a measured one from the Crystallography Open Database"}, "ground_state": {"method": "r²SCAN", "program": "dft", "energy_above_hull_meV_per_atom": 5, "magnetic_order": "none"}, "notes_on_the_results": {"notes": ["The bands are r²SCAN's, corrected by a fit to HSE06's own levels at 38 k-points. Near the edges the fit misses a point that is left out of it by about 3 meV, on average.", "The bands have a gap of 5.31 eV, against a gap of 3.95 eV in r²SCAN with spin–orbit coupling.", "Within 0.3 eV of their bottom, the conduction bands have minima at Γ (one valley).", "A null Seebeck coefficient at one doping is where the Fermi level would lie over 0.5 eV beyond the gap, which wasn't calculated."], "on_the_method": {"known_error": "In our only tests with gaps over 1 eV in r²SCAN, on three oxides and TiCoSb, whose gaps reach 2.2 eV, it fell short of all 14 measured coefficients, typically by a third."}}, "run_times": {"this_property": ["r²SCAN+SOC single point with band energies, 6 runs (24 atoms, 45 k-points): from 36 s (bands at 8 k-points) to 1.7 min (bands at 90 k-points) on 16 vCPUs (AMD EPYC), summing to 6.6 min.", "Gaussian-process model of a hybrid's correction to the bands, 3 runs: 2 to 4 s each on 4 vCPUs (AMD EPYC), summing to 9 s.", "HSE06+SOC single point with band energies, 3 runs (24 atoms, 18 k-points, light settings): from 2.8 min (bands at 9 k-points) to 3.9 min (bands at 12 k-points) on 32 vCPUs (AMD EPYC), summing to 9.4 min.", "BoltzTraP2, band interpolation and Boltzmann transport (24 atoms, 26 bands, 247 irreducible k-points): 11 s on 4 vCPUs (AMD EPYC).", "BoltzTraP2, band interpolation and search for valleys (24 atoms, 26 bands, 247 irreducible k-points): 6 s on 4 vCPUs (AMD EPYC).", "Together these used 6.8 vCPU-hours."]}}